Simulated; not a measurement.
{"formula": "La2Ti2O7", "space_group": "P2_1", "property": "relaxed structure and formation energy", "method": {"name": "r²SCAN", "program": "dft", "known_error": "On oxides and halides in our tests, it missed measured formation enthalpies by 0.07 eV per atom and volumes by 1% on average. Its competing phases and elements may have used any of our builds. Put on one zero, their energies agreed within 0.13 meV per atom in nine of ten, but about one magnetic run in fifty ended in another state."}, "notes": ["A learned potential took the relaxation's first steps, and DFT finished it. No distortion of lower symmetry was looked for, except any that an order of spins or orbitals brings, so the crystal may be unstable against one.", "The hull is built from a list of measured and predicted phases of these elements, in the same method. Most of those were relaxed by a learned potential and then loosely by DFT, which in a few left the potential's cell as it was.", "In our tests the cohesive energies of 22 transition metals missed by 0.4 eV per atom on average, and a compound carries its elements' errors in proportion.", "A label such as La1 counts that element's sites, in the structure's order.", "The formation energy is relative to double hcp La, ω-Ti (lower in r²SCAN than its usual form) and O₂ molecules.", "In a wide-gap oxide of Ti, V, Nb, Ta, Mo or W, the gap in r²SCAN is typically 0 to 15% below the measured edge of absorption, by our tests."], "values": {"formation_energy_eV_per_atom": -3.639, "energy_above_hull_meV_per_atom": 0, "cohesive_energy_eV_per_atom": 7.01, "band_gap_eV": 3.31, "gap_is_direct": false, "least_direct_gap_eV": 3.33, "density_g_per_cm3": 5.76, "volume_Å3_per_atom": 12.73, "magnetic_order": "none", "dimensions_of_bonding": 3, "is_polar": true, "nearest_neighbours_Å": {"Ti–O": 1.77, "La–O": 2.39}, "neighbours": {"La1": "7 O at 2.39 to 2.54 Å [2 more O at 3.40 to 3.46 Å]", "La2": "10 O at 2.39 to 3.01 Å [2 more O at 3.30 to 3.32 Å]", "La3": "9 O at 2.44 to 2.89 Å [3 more O at 3.14 to 3.16 Å]", "La4": "10 O at 2.44 to 3.13 Å", "Ti1, Ti2, Ti3 and Ti4": "6 O (5 at 1.77 to 2.01 and 1 at 2.25 to 2.31 Å) [TiO₆ octahedron, uneven bonds, angles 78 to 103°]", "O1 and O13": "2 Ti (1 at 1.94 and 1 at 2.25 to 2.28 Å) and 3 La at 2.48 to 2.76 Å", "O2, O6, O8 and O12": "2 Ti at 1.94 to 2.01 Å (139 to 150° apart) and 2 La at 2.39 to 2.69 Å", "O3, O5 and O11": "1 Ti at 1.82 to 1.89 Å and 3 La at 2.43 to 2.54 Å", "O4 and O14": "2 Ti (1 at 1.80 to 1.81 and 1 at 2.26 to 2.31 Å) (152 to 153° apart) and 2 La at 2.68 to 2.79 Å", "O7 and O9": "2 Ti at 1.98 to 1.99 Å (165° apart) and 3 La (1 at 2.54 to 2.56 and 2 at 2.86 to 3.08 Å)", "O10": "1 Ti at 1.77 Å and 2 La at 2.39 and 2.44 Å"}, "shortest_distances_of_other_pairs_Å": {"La–Ti": 3.33, "Ti–Ti": 3.7, "La–La": 3.88}, "lowest_mixture_of_other_formulas": [{"formula": "La4Ti3O12", "space_group": "R-3", "share_of_atoms": 0.691, "formation_energy_eV_per_atom": -3.647, "structure_is_from": "the Materials Project"}, {"formula": "La2Ti4O11", "space_group": "C2/c", "share_of_atoms": 0.309, "formation_energy_eV_per_atom": -3.536, "structure_is_by_analogy": true}], "energy_above_that_mixture_meV_per_atom": -27}, "measured": ["Measured at an unlisted temperature: a = 7.800 Å, b = 5.546 Å, c = 13.011 Å and β = 98.60° (Gasperin, Acta Crystallographica B, 1975; COD 1001022). The relaxed volume is 0.6% larger. In the measured cell, the relaxed fractional coordinates put every atom within 0.07 Å of its measured place.", "The measured optical gap is 4.05 eV, from a Tauc plot, at an unstated temperature, by diffuse reflectance, on a powder, taken here to be of the form with space group P2_1 (Wen et al., Nanomaterials, 2022).", "Measured: band gap 3.8 eV (monoclinic perovskite).", "Measured: density 5.78 g/cm³ (monoclinic layered perovskite, theoretical density from unit cell).", "Measured: optical gap 4.0 eV.", "Measured: volume 12.65 Å³/atom (diffraction)."], "structure": {"cell": {"a": 7.784, "b": 5.564, "c": 13.078, "beta": 98.57}, "sites": [["La", "2a", 0.1474, 0, 0.0819], ["La", "2a", 0.2267, 0.5906, 0.4026], ["La", "2a", 0.2792, 0.0963, 0.6148], ["La", "2a", 0.3505, 0.5429, 0.8894], ["Ti", "2a", 0.0318, 0.5845, 0.6193], ["Ti", "2a", 0.0775, 0.0533, 0.8225], ["Ti", "2a", 0.4168, 0.5491, 0.1741], ["Ti", "2a", 0.4726, 0.0858, 0.379], ["O", "2a", 0.0334, 0.3308, 0.5178], ["O", "2a", 0.0297, 0.8959, 0.686], ["O", "2a", 0.0864, 0.7929, 0.9076], ["O", "2a", 0.1033, 0.3861, 0.7266], ["O", "2a", 0.1216, 0.2734, 0.9303], ["O", "2a", 0.1741, 0.6319, 0.1952], ["O", "2a", 0.2233, 0.0508, 0.3924], ["O", "2a", 0.2733, 0.6612, 0.5932], ["O", "2a", 0.3274, 0.0217, 0.8084], ["O", "2a", 0.3834, 0.2782, 0.1028], ["O", "2a", 0.4033, 0.7633, 0.0611], ["O", "2a", 0.4381, 0.4001, 0.3154], ["O", "2a", 0.476, 0.3302, 0.5197], ["O", "2a", 0.4897, 0.8919, 0.2704]], "relaxed_in": "r²SCAN", "before_relaxation": {"source": "a measured one from the Crystallography Open Database", "space_group": "P2_1", "cell": {"a": 7.8, "b": 5.546, "c": 13.011, "beta": 98.6}, "sites": [["La", "2a", 0.1475, 0, 0.0836], ["La", "2a", 0.2259, 0.587, 0.4007], ["La", "2a", 0.2789, 0.0913, 0.6138], ["La", "2a", 0.3502, 0.5387, 0.8909], ["Ti", "2a", 0.032, 0.5783, 0.6191], ["Ti", "2a", 0.078, 0.0467, 0.8228], ["Ti", "2a", 0.4167, 0.5438, 0.1737], ["Ti", "2a", 0.4729, 0.0815, 0.38], ["O", "2a", 0.03, 0.3173, 0.516], ["O", "2a", 0.033, 0.8813, 0.687], ["O", "2a", 0.089, 0.7873, 0.909], ["O", "2a", 0.098, 0.3723, 0.726], ["O", "2a", 0.121, 0.2633, 0.932], ["O", "2a", 0.175, 0.6203, 0.2], ["O", "2a", 0.224, 0.0423, 0.391], ["O", "2a", 0.275, 0.6433, 0.59], ["O", "2a", 0.327, 0.0183, 0.812], ["O", "2a", 0.387, 0.2723, 0.102], ["O", "2a", 0.401, 0.7523, 0.06], ["O", "2a", 0.441, 0.3863, 0.311], ["O", "2a", 0.479, 0.3153, 0.52], ["O", "2a", 0.483, 0.8783, 0.271]]}}, "notes_on_the_results": {"notes": ["Through its 7 to 10 O, each La shares faces with 0 to 2 La and 0 to 4 Ti, edges with 3 to 6 La and 3 to 6 Ti, and corners with 1 to 7 La and 0 to 2 Ti. Through their 6 O, Ti1 and Ti4 each share faces with 2 La, edges with 4 La, and corners with 1 La and 6 Ti (Ti–O–Ti 139 to 165°). Through their 6 O, Ti2 and Ti3 each share faces with 2 La, edges with 4 La, and corners with 1 La and 4 Ti (Ti–O–Ti 139 to 165°).", "Another structure of this formula, in space group Pna2_1, is level with the crystal, and has nearly the same volume.", "The relaxed crystal is itself among the listed phases, one from the Materials Project, and the Materials Project or the COD lists a sample in its space group.", "No moments survive from a start with parallel spins.", "The band gap is indirect, from a point near k = (0, 0.18, 0) to Γ. At their nearest, the two edges' k-points lie 0.20 Å⁻¹ apart. The least direct gap lies at Γ. Here k is in the reciprocal axes of the conventional cell."]}, "run_times": {"relaxation_and_ground_state": ["The learned potential PET-MAD, first guess at the structure, which DFT may not use (44 atoms): 22 s on 4 vCPUs (AMD EPYC).", "r²SCAN single point, 2 runs (44 atoms): 27 s (18 k-points, spin-polarised) and 36 s (80 k-points) on 16 vCPUs (AMD EPYC).", "r²SCAN relaxation (44 atoms, 18 k-points, 7 steps): 21 s on 16 vCPUs (AMD EPYC).", "r²SCAN single point with band energies, 2 runs (44 atoms, 18 k-points): 20 s (bands at 15 k-points) and 44 s (bands at 72 k-points) on 16 vCPUs (AMD EPYC).", "Together these used 41 vCPU-minutes."]}}